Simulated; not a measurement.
{"formula": "Mg3UN4", "space_group": "I4/mmm", "property": "effective masses", "method": {"name": "r²SCAN without spin–orbit coupling or phonons, as the bare bands' conductivity masses, averaged over each edge's carriers at 300 K", "program": "The DFT code and BoltzTraP2 26.3.1"}, "notes": ["A carrier's mass is the harmonic mean over directions.", "The distance to the next band is the least at one k-point, among the states within 0.1 eV of the edge.", "Values are capped at 50 mₑ. A heavier mass is only rough, and the interpolation's noise can make it far too light.", "In reality an actinide's 5f bands are much changed by spin–orbit coupling and by correlation, which are left out, so the figures for any edge that is made of them are only a rough guide.", "Coordinates of k are in the reciprocal axes of the conventional cell.", "The remaining notes are on the crystal's structure and ground state.", "In our tests against measurement, r²SCAN bound U₂N₃ too strongly, by 0.12 to 0.15 eV per atom, though it had UN's formation energy right.", "The gap in r²SCAN is typically 20 to 30% too narrow, by our tests.", "With spin–orbit coupling a gap in r²SCAN is usually too narrow, so it needn't be nearer the real one than the gap without."], "caution": "Some of these results are doubtful; see the notes after them.", "structure": {"cell": {"a": 4.571, "c": 8.741}, "sites": [["Mg", "2a", 0, 0, 0], ["Mg", "4d", 0, 0.5, 0.25], ["U", "2b", 0, 0, 0.5], ["N", "4c", 0, 0.5, 0], ["N", "4e", 0, 0, 0.2669]], "relaxed_in": "r²SCAN", "starting_structure": "a calculated one, made by putting other elements into a structure from the Materials Project or the Crystallography Open Database and relaxing it with the learned potential PET-OMat"}, "values": {"electron_mass_mₑ": "over 50", "electron_masses_by_direction_mₑ": {"in the ab plane": "over 50", "along c": 40}, "electron_density_of_states_mass_mₑ": 47, "effective_density_of_conduction_states_at_300_K_per_cm3": 8e+21, "conduction_bottom_at": "zone-boundary point k = (0.5, 0.5, 0)", "distance_to_the_next_conduction_band_eV": 0.09, "hole_mass_mₑ": 1.5, "hole_masses_by_direction_mₑ": {"in the ab plane": 5.3, "along c": 0.62}, "hole_density_of_states_mass_mₑ": 3.2, "effective_density_of_valence_states_at_300_K_per_cm3": 1.4e+20, "valence_top_at": "zone-boundary point k = (0, 0, 1)", "distance_to_the_next_valence_band_eV": 0.83}, "ground_state": {"method": "r²SCAN", "program": "dft", "energy_above_hull_meV_per_atom": 0, "magnetic_order": "none"}, "notes_on_the_results": {"notes": ["Electrons, whose edge lies at the zone-boundary point k = (0.5, 0.5, 0): 61 mₑ in the ab plane and 39.8 along c, with a harmonic mean of 52. Their density-of-states mass, with all bands and valleys, is 46.9 mₑ. At the edge's own wavevector, the next band lies 0.11 eV higher. Among the states within 0.1 eV of the edge, that vertical distance falls to about 0.09 eV.", "HSE06 puts the valence top near k = (0.14, 0, 1), so the holes' masses may differ from these.", "The gap of these bands, 1.28 eV, is well under HSE06's with spin–orbit coupling, 2.22, so their edges may be other states than the real ones, or have other shapes."], "on_the_method": {"known_error": "We have no test on bands as narrow as its electrons', whose masses depend strongly on the functional, and whose real carriers often hop as small polarons."}}, "run_times": {"this_property": ["r²SCAN single point with band energies, 5 runs (8 atoms, 5×5×5 k-mesh): from 7 s (bands at 66 k-points) to 13 s (bands at 320 k-points) on 4 vCPUs (Intel Xeon), summing to 52 s.", "BoltzTraP2, band interpolation and Boltzmann transport (8 atoms, 6 bands, 501 irreducible k-points): 6 s on 4 vCPUs (AMD EPYC).", "Together these used 3.9 vCPU-minutes."]}}